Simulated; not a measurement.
{"series": "Core levels after adsorption of the hydrogen halides on Ir(111), with a quarter layer of O in fcc hollows (2×2)", "what_changes": "the halogen", "about": "These values are gathered from the members' own records, and the series may have further members that aren't given here. A pair of members is compared in the methods that have both. The methods disagree on it if two put it in opposite orders, each by more than any stated margin, and it's otherwise too close to tell if one is within that margin. Signs are counted likewise. A percentage is null where the mean size is within the margin. Agreement between methods doesn't show that they're right.", "quantities": [{"quantity": "shift of the named atom's line from the free molecule's, in eV", "methods_and_checks": ["Plane-wave PAW DFT in VASP 6.6.1, as the difference of total energies with and without a core hole, corrected on a surface for the hole's periodic images. Each functional takes the same structure, which r²SCAN+rVV10 in our DFT code relaxed, mostly from a learned potential's proposal. Each element's binding energies are tied to one measured line, so the functionals' agreement on their size shows little, and it's their changes between members that test them. The runs have a frozen core, and on our test molecules r²SCAN's 2p shifts of Al, Si, P and S were on average 6 to 7% larger than all-electron PySCF's, by up to 0.6 eV, and some metals' were off by as large a share or more. A small shift whose initial- and final-state parts nearly cancel can be off by a larger one. A member with unlike atoms of an element gives the sort that its note names. Unless the quantity names an element, that atom can be of another element from one member to the next, as the one that binds comes first. Outside metals each face has its own zero, its vacuum level, so a change of binding energy between faces includes that of their potentials, and spectra wouldn't show it as it stands. Members can differ in their site and coverage, and their own records have the known errors."], "members": [{"member": "HCl", "note": "2p3/2 of Cl in HCl, bonded to H, and to Ir of the surface; counted from free HCl's Cl bonded to H", "r²SCAN": -1.5, "RPBE": -1.72, "PBEsol": -1.54}, {"member": "HBr", "note": "3d5/2 of Br in HBr, bonded to H, and to Ir of the surface; counted from free HBr's Br bonded to H", "r²SCAN": -1.42, "RPBE": -1.6, "PBEsol": -1.43}, {"member": "HI", "note": "3d5/2 of I in HI, bonded to H, and to Ir of the surface; counted from free HI's I bonded to H; its sort is unchecked against measurements", "r²SCAN": -1.2, "RPBE": -1.44, "PBEsol": -1.23}], "agreement": {"margin": 0.1, "all methods": {"on_each_member's_sign": {"agree": 3, "disagree": 0}, "on_each_pair's_order": {"agree": 2, "disagree": 0, "too_close_to_tell": 1}}, "RPBE against r²SCAN": {"on_each_member's_sign": {"agree": 3, "disagree": 0}, "on_each_pair's_order": {"agree": 2, "disagree": 0, "too_close_to_tell": 1}, "mean_difference": -0.213, "mean_absolute_difference_as_percent_of_the_mean_size": 15.5, "mean_absolute_difference_in_changes_between_members_as_percent_of_their_mean_size": 20.0}, "PBEsol against r²SCAN": {"on_each_member's_sign": {"agree": 3, "disagree": 0}, "on_each_pair's_order": {"agree": 2, "disagree": 0, "too_close_to_tell": 1}, "mean_difference": -0.0267, "mean_absolute_difference_as_percent_of_the_mean_size": 1.9, "mean_absolute_difference_in_changes_between_members_as_percent_of_their_mean_size": 10.0}}}, {"quantity": "shift from the substrate's own line, of a surface atom that the species has changed, in eV", "methods_and_checks": ["Plane-wave PAW DFT in VASP 6.6.1, as the difference of total energies with and without a core hole, corrected on a surface for the hole's periodic images. Each functional takes the same structure, which r²SCAN+rVV10 in our DFT code relaxed, mostly from a learned potential's proposal. Each element's binding energies are tied to one measured line, so the functionals' agreement on their size shows little, and it's their changes between members that test them. The runs have a frozen core, and on our test molecules r²SCAN's 2p shifts of Al, Si, P and S were on average 6 to 7% larger than all-electron PySCF's, by up to 0.6 eV, and some metals' were off by as large a share or more. A small shift whose initial- and final-state parts nearly cancel can be off by a larger one. A member with unlike atoms of an element gives the sort that its note names. Unless the quantity names an element, that atom can be of another element from one member to the next, as the one that binds comes first. Outside metals each face has its own zero, its vacuum level, so a change of binding energy between faces includes that of their potentials, and spectra wouldn't show it as it stands. Members can differ in their site and coverage, and their own records have the known errors."], "members": [{"member": "HCl", "note": "4f7/2 of surface Ir bonded to 9 Ir, and to Cl of the species", "r²SCAN": -0.47, "RPBE": -0.47, "PBEsol": -0.44}, {"member": "HBr", "note": "4f7/2 of surface Ir bonded to 9 Ir, and to Br of the species", "r²SCAN": -0.46, "RPBE": -0.46, "PBEsol": -0.43}, {"member": "HI", "note": "4f7/2 of surface Ir bonded to 9 Ir, and to I of the species; its sort is unchecked against measurements", "r²SCAN": -0.42, "RPBE": -0.42, "PBEsol": -0.41}], "agreement": {"margin": 0.1, "all methods": {"on_each_member's_sign": {"agree": 3, "disagree": 0}, "on_each_pair's_order": {"agree": 0, "disagree": 0, "too_close_to_tell": 3}}, "RPBE against r²SCAN": {"on_each_member's_sign": {"agree": 3, "disagree": 0}, "on_each_pair's_order": {"agree": 0, "disagree": 0, "too_close_to_tell": 3}, "mean_difference": 0.0, "mean_absolute_difference_as_percent_of_the_mean_size": 0.0, "mean_absolute_difference_in_changes_between_members_as_percent_of_their_mean_size": null}, "PBEsol against r²SCAN": {"on_each_member's_sign": {"agree": 3, "disagree": 0}, "on_each_pair's_order": {"agree": 0, "disagree": 0, "too_close_to_tell": 3}, "mean_difference": 0.0233, "mean_absolute_difference_as_percent_of_the_mean_size": 5.2, "mean_absolute_difference_in_changes_between_members_as_percent_of_their_mean_size": null}}}]}